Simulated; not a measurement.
{"step": "Ga–H + H in a bond of the channel → bare Ga + H₂, in a cell of charge −1", "site": "a dangling bond on Ga, backed by two As and one O", "place": "0.5 Å into the In₀.₅Ga₀.₅As from interface 1, the upper cation-terminated (001) face of In₀.₅Ga₀.₅As under Al₂O₃", "stack": "Al₂O₃ on cation-terminated In₀.₅Ga₀.₅As(001)", "series": ["H that takes the H off one passivated site (at H114, a dangling bond on Ga, backed by two As and one O) in a stack of Al₂O₃ on cation-terminated In₀.₅Ga₀.₅As(001), by that H", "the step X–H + H in a bond of the channel → bare X + H₂, in a cell of charge −1 (X is the site's own atom), at the dangling bonds in a stack of Al₂O₃ on cation-terminated In₀.₅Ga₀.₅As(001)"], "model": "The clean cell has 262 atoms and is 11.8 × 11.7 Å in the plane. It repeats 19 Å of In₀.₅Ga₀.₅As and 13 Å of amorphous Al₂O₃, with no vacuum. The cell is a periodic stack of 19 Å of In₀.₅Ga₀.₅As(001), at its own r²SCAN lattice in the plane, and 13 Å of amorphous Al₂O₃, of about 3.2 g/cm³. The alloy is ordered, with In and Ga in alternate planes that are normal to the interface. The channel's two faces have 19 In–O, 14 Ga–O and 2 Ga–H bonds. The film has just enough oxygen to close every shell. The learned potentials NEP89 and PET-MAD melted the film and cooled it over about 140 ps, with restraints that kept the faces' chosen bonds, the layers and a small dipole, and kept it from crystallising. It was chosen from several such quenches for a clean gap and a weak field in the channel, in r²SCAN. r²SCAN made and undid 12 defects in it, to let it settle, and relaxed its atoms and its period. A real interface has many local structures, and this is only one model. The disorder of so small a cell leaves a built-in field of about 0.5 V/nm in the film, in HSE06, which shifts its levels with depth.", "method": "Plane-wave PAW DFT in our DFT code, with waves that fade out about a cutoff of 510 eV and end at 561, the one k-point (¼, ¼, ¼) and 0.01 eV of Gaussian smearing. A model of springs sketched routes for this step, with its possible partners and the sides from which they meet. A learned potential followed those, and proposed 4 routes. The meta-GGA r²SCAN took a single point at each one's top, and relaxed the ends of the lowest 2, with all atoms free in a fixed lattice. It ran a climbing-image nudged elastic band of five inner images on 1 of them. The screened hybrid HSE06 then relaxed that route's ends and band again. The values in the double range-separated hybrid HISS are single points on HSE06's structures. A charge's periodic images are removed by this study's own solution of Komsa and Pasquarello's model for layered dielectrics. A band edge is the bulk's in the same functional, lined up by the potential in its layer. Every functional's start, top and end were solved with a search for lower electronic states. This is one step at one site of one model, and another mechanism can be lower. The energies have no vibrations, tunnelling or temperature.", "known_errors": "Against 10 measured activation energies of H₂'s reaction with dangling bonds and of the H's loss, with zero-point terms, HSE06 was 0.35 eV off on average (16% of their size). That missed our marks, but beat predicting no change between like cases. The others' mean misses were: HISS 0.36 eV (17%), r²SCAN 0.39 eV (18%). At the Si and Ge of a channel, its barriers counted from H₂ in the gas were on average 0.33 eV too low (21%), and its energies to free an H atom 0.48 eV too high (18%). Some of the measured barriers count from H₂ dissolved in the oxide, which could move that first error by 0.1 eV (6%) either way. Those are all in Si, SiGe, SiC or SiO₂, and no other material's, passivant's or step's energy was checked. This stack's HSE06 barrier for holes from In₀.₅Ga₀.₅As into amorphous Al₂O₃, as a mean over its interfaces, is 0.50 eV (19%) under one laboratory's measurement. This stack's HSE06 barrier for electrons from the valence edge of In₀.₅Ga₀.₅As into amorphous Al₂O₃, as a mean over its interfaces, is 0.08 eV (2%) under the median of 2 laboratories' measurements. In 162 cases drawn at random, a wider search from another seed found a top over 0.1 eV lower in r²SCAN for 11, by up to 1.05 eV (65% of its barrier). In 124 cases, VASP's r²SCAN barrier on the same structures differed by 0.01 eV on average (0.9%). A site alone was relaxed once from the clean stack's structure, with no search for lower forms. ", "notes": ["In HSE06 and r²SCAN H264 starts on In99 alone, and not midway in a bond."], "conventions": "The reaction energy is the end's less the start's. Each is this route's own local minimum, with the reactants or the products side by side, and their lowest form can lie well under it. Atoms keep their numbers in the clean stack, but for added ones and the site's own H, which follow those, and z runs across the layers. Each near atom is given in one periodic image, so a bond may cross the cell's edge. An IAO charge is an atom's charge in our DFT code's intrinsic atomic orbitals. This thin cell's gap is wider than the bulk's, so it can hold a carrier on atoms that it would leave in a thick layer.", "bonds_in_HSE06": {"broken": ["In99–H264", "Ga102–H263", "Al143–O184"], "formed": ["In99–O184", "H263–H264"]}, "barrier_eV": {"HSE06": 0.5, "HISS": 0.72, "r²SCAN": 0.38}, "reverse_barrier_eV": {"HSE06": 0.32, "HISS": 0.36, "r²SCAN": 0.27}, "reaction_energy_eV": {"HSE06": 0.18, "HISS": 0.36, "r²SCAN": 0.11}, "eV over the neutral dangling bond alone, H₂ in the gas and an electron at the conduction edge of In₀.₅Ga₀.₅As": {"start": {"HSE06": 0.31, "HISS": 0.01, "r²SCAN": 0.41}, "top": {"HSE06": 0.81, "HISS": 0.73, "r²SCAN": 0.79}, "end": {"HSE06": 0.49, "HISS": 0.37, "r²SCAN": 0.52}}, "agreement_of_the_functionals": {"spread_of_the_barrier": "0.34 eV, or 68% of HSE06's barrier", "all_give_the_reaction_energy_one_sign": true}, "paths": {"HSE06": {"distance_along_it_angstrom": [0.0, 0.76, 1.49, 2.29, 3.03, 3.71, 4.56], "uncorrected_energy_eV": [0.0, 0.16, 0.51, 0.44, 0.34, 0.25, 0.21], "lengths_angstrom": {"As96–H264": [3.02, 3.09, 3.16, 2.93, 3.07, 3.33, 3.71], "In99–O184": [2.8, 2.49, 2.43, 2.41, 2.43, 2.43, 2.41], "In99–H264": [1.72, 1.74, 2.03, 2.35, 2.69, 3.06, 3.6], "Ga102–H263": [1.55, 1.56, 1.91, 2.26, 2.45, 2.6, 2.85], "Al143–O184": [1.97, 2.36, 2.49, 2.58, 2.58, 2.57, 2.59], "H263–H264": [2.11, 1.66, 0.87, 0.77, 0.76, 0.75, 0.75]}}, "r²SCAN": {"distance_along_it_angstrom": [0.0, 0.84, 1.7, 2.05, 3.09, 3.79, 4.41], "uncorrected_energy_eV": [0.0, 0.22, 0.4, 0.39, 0.24, 0.16, 0.14], "lengths_angstrom": {"As96–H264": [3.04, 3.16, 3.1, 3.06, 3.26, 3.5, 3.77], "In99–O184": [2.75, 2.47, 2.4, 2.41, 2.42, 2.41, 2.41], "In99–H264": [1.73, 1.78, 2.15, 2.3, 2.83, 3.21, 3.63], "Ga102–H263": [1.54, 1.59, 2.05, 2.17, 2.52, 2.73, 2.92], "Al143–O184": [2.01, 2.37, 2.55, 2.57, 2.57, 2.59, 2.6], "H263–H264": [2.1, 1.43, 0.82, 0.79, 0.76, 0.75, 0.75]}}}, "hydrogen's_vibrations_in_r²SCAN": {"moving_atoms_with_all_others_held": ["H263", "H264"], "harmonic_modes_per_cm": {"start": [362, 499, 616, 667, 1730, 1991], "top": [118, 417, 667, 778, 866, 2972], "end": [135, 231, 248, 288, 343, 4319]}, "note": "The top's unstable mode needs atoms that are held here, so it isn't among these, and the top's zero-point term keeps a mode too many.", "zero_point_energy_to_add_eV": {"barrier": {"H": -0.003, "D": -0.002}, "reverse_barrier": {"H": 0.016, "D": 0.011}, "reaction_energy": {"H": -0.019, "D": -0.013}}}, "rates": {"about": "Estimates as (kT/h) exp(−barrier/kT), with any zero-point term above, and with no entropy or tunnelling. They are for atoms that already lie as at that end, so the supply of a reactant isn't in them. A barrier under 0.15 eV has none, nor has a path with no top between its ends, or an end that is held or that lies over a dip. The isotope ratio is from the harmonic partition functions of the modes above. An error of 0.1 eV is a factor of 18 at 125 °C, and of 6 at 400 °C.", "forward at 125 °C": {"log10_per_second": {"HSE06": 6.6, "HISS": 3.8, "r²SCAN": 8.1}, "spread_in_decades": 4.3, "rate_over_that_with_D_for_every_moving_H": 0.9}, "forward at 400 °C": {"log10_per_second": {"HSE06": 9.4, "HISS": 7.8, "r²SCAN": 10.3}, "spread_in_decades": 2.5, "rate_over_that_with_D_for_every_moving_H": 0.9}, "reverse at 125 °C": {"log10_per_second": {"HSE06": 8.7, "HISS": 8.2, "r²SCAN": 9.3}, "spread_in_decades": 1.1, "rate_over_that_with_D_for_every_moving_H": 1.4}, "reverse at 400 °C": {"log10_per_second": {"HSE06": 10.6, "HISS": 10.3, "r²SCAN": 11.0}, "spread_in_decades": 0.7, "rate_over_that_with_D_for_every_moving_H": 1.3}}, "electrons_in_HSE06": {"gap of In₀.₅Ga₀.₅As, eV": 0.52, "start": {"iao_charges": {"H263": -0.11, "H264": -0.16, "Ga102": 0.42, "As96": -0.21, "In99": 0.74}, "localised orbitals over the valence edge of In₀.₅Ga₀.₅As": [{"eV": -0.1, "spin": "both", "filling": 1.0, "largest_shares": {"As96": 0.19, "As95": 0.06, "As80": 0.06, "H264": 0.05}}]}, "top": {"iao_charges": {"H263": 0.03, "H264": -0.08, "Ga102": 0.29, "As96": -0.2, "In99": 0.84}, "localised orbitals over the valence edge of In₀.₅Ga₀.₅As": [{"eV": 0.58, "spin": "both", "filling": 1.0, "largest_shares": {"Ga102": 0.19, "H263": 0.09, "H264": 0.09, "As94": 0.08}}]}, "end": {"iao_charges": {"H263": 0.01, "H264": 0.0, "Ga102": 0.19, "As96": -0.19, "In99": 0.93}, "localised orbitals over the valence edge of In₀.₅Ga₀.₅As": [{"eV": 0.49, "spin": "both", "filling": 1.0, "largest_shares": {"Ga102": 0.31, "As94": 0.12, "As93": 0.1, "O108": 0.05}}]}}, "ends_in_HSE06": {"start": [{"atom": "H263", "bonds_angstrom": {"Ga102": 1.545}}, {"atom": "H264", "bonds_angstrom": {"In99": 1.724}}, {"atom": "Ga102", "bonds_angstrom": {"H263": 1.545, "O108": 1.919, "As94": 2.46, "As93": 2.624}, "bond_angles_degrees": [102.7, 105.7, 106.2, 106.8, 114.7, 121.3]}, {"atom": "As96", "bonds_angstrom": {"Ga104": 2.43, "Ga88": 2.47, "In83": 2.581, "In99": 2.98}, "bond_angles_degrees": [103.0, 103.3, 105.5, 109.9, 110.3, 123.3]}, {"atom": "In99", "bonds_angstrom": {"H264": 1.724, "O105": 2.149, "O111": 2.23, "As89": 2.613, "As96": 2.98}}], "end": [{"atom": "H263", "bonds_angstrom": {"H264": 0.748}}, {"atom": "H264", "bonds_angstrom": {"H263": 0.748}}, {"atom": "Ga102", "bonds_angstrom": {"O108": 2.061, "As94": 2.656}, "bond_angles_degrees": [96.6]}, {"atom": "As96", "bonds_angstrom": {"Ga104": 2.475, "Ga88": 2.536, "In83": 2.651, "In99": 2.845}, "bond_angles_degrees": [99.6, 101.6, 103.5, 103.7, 120.7, 124.1]}, {"atom": "In99", "bonds_angstrom": {"O105": 2.089, "O111": 2.164, "O184": 2.413, "As89": 2.658, "As96": 2.845}}]}, "near_atoms_in_HSE06_angstrom": {"start": {"H264": [0.11, 0.33, 0.03], "H263": [-0.9, -1.46, 0.53], "In99": [1.71, 0.83, -0.39], "O111": [2.38, -0.43, 1.33], "Ga102": [-1.6, -2.32, -0.55], "O184": [1.59, 2.03, 2.14], "As96": [-0.1, 2.52, -2.05], "Al202": [2.03, 0.48, 2.75], "As93": [-2.78, -0.51, -2.06], "O231": [1.1, -2.59, 2.27], "Al145": [2.65, -2.12, 1.58], "O155": [0.6, -0.14, 3.64], "As89": [3.2, -0.44, -2.12], "Al147": [-0.07, -1.79, 3.37], "Ga88": [-1.45, 1.09, -3.54], "As94": [-0.06, -3.53, -2.05], "O182": [-1.81, -2.0, 2.94], "O105": [2.82, 2.67, -0.33], "Al207": [0.57, 3.32, 2.9], "O106": [-3.09, 3.08, -0.2], "Ga104": [-1.73, 4.05, -1.1], "O115": [-4.25, 0.68, 1.25], "O108": [-2.61, -3.66, 0.37], "O136": [-0.54, 2.33, 3.94], "Al143": [2.58, 3.46, 1.2], "Al241": [-2.37, -3.63, 2.19], "O137": [4.96, 0.96, 1.0], "O173": [-3.18, 3.11, 2.63], "In83": [1.29, 4.03, -3.61]}, "top, those over 0.1 Å from the start": {"H264": [0.0, 0.0, 0.0], "H263": [-0.47, -0.72, 0.15], "In99": [1.74, 1.03, -0.26], "O111": [2.27, -0.46, 1.28], "Ga102": [-1.54, -2.23, -0.31], "O184": [1.42, 1.89, 1.99], "As89": [3.16, -0.37, -2.05], "O105": [2.89, 2.82, -0.37], "Al207": [0.6, 3.25, 2.83], "Al143": [2.75, 3.78, 1.07]}, "end, those over 0.1 Å from the start": {"H264": [-1.29, 1.12, 1.36], "H263": [-1.38, 0.43, 1.08], "In99": [1.91, 1.09, -0.29], "O111": [2.12, -0.47, 1.2], "Ga102": [-1.41, -2.15, -0.12], "O184": [1.39, 1.88, 1.93], "As96": [-0.05, 2.37, -1.91], "Al202": [1.89, 0.42, 2.69], "Al145": [2.57, -2.13, 1.52], "O105": [2.94, 2.91, -0.39], "Al207": [0.61, 3.25, 2.8], "O115": [-4.39, 0.76, 1.22], "O108": [-2.61, -3.72, 0.45], "Al143": [2.78, 3.88, 1.05], "O137": [4.77, 0.91, 0.98], "In83": [1.38, 3.94, -3.5]}}, "run_times": ["r²SCAN relaxation in our DFT code (262 atoms): 176 s on 16 vCPUs (AMD EPYC).", "r²SCAN single point with a search for lower states in our DFT code, 5 runs (261 to 263 atoms): 114 to 451 s each on 32 vCPUs (AMD EPYC, AMD EPYC 9755, Intel Xeon).", "sketches of the reaction's routes from a model of springs: 4 s on 2 vCPUs (AMD EPYC).", "searches for saddles and their ends with a learned potential, and not DFT (263 atoms): 158 s on one shared H100.", "r²SCAN single point in our DFT code, 4 runs (263 atoms): 150 to 205 s each on 16 vCPUs (AMD EPYC 9755, Intel Xeon Platinum 8488C).", "r²SCAN relaxation of a reaction's end in our DFT code, 5 runs (261 to 263 atoms): 305 to 707 s each on 16 vCPUs (AMD EPYC, Intel Xeon, Intel Xeon 6975P-C).", "r²SCAN elastic band in our DFT code (263 atoms): 1,197 s on 32 vCPUs (AMD EPYC 9755).", "HSE06 relaxation in our DFT code (262 atoms): 330 s on 32 vCPUs (AMD EPYC).", "HSE06 single point with a search for lower states in our DFT code, 2 runs (261 to 262 atoms): 55 to 96 s each on one H200.", "HSE06 relaxation of a reaction's end in our DFT code, 2 runs (263 atoms): 487 to 573 s each on 32 vCPUs (AMD EPYC, AMD EPYC 9755).", "HSE06 elastic band in our DFT code (263 atoms): 154 s on one H100.", "HSE06 single point with a search for lower states in our DFT code, 3 runs (263 atoms): 759 to 1,182 s each on 60 vCPUs (AMD EPYC).", "HSE06 relaxation of a reaction's end in our DFT code (261 atoms): 32 s on one H200.", "HISS single point with a search for lower states in our DFT code, 3 runs (263 atoms): 886 to 4,671 s each on 60 vCPUs (AMD EPYC, Intel Xeon).", "HISS single point with a search for lower states in our DFT code (262 atoms): 74 s on one H100.", "HISS single point with a search for lower states in our DFT code (261 atoms): 82 s on one H200.", "r²SCAN displacements of hydrogen in our DFT code, 3 runs (263 atoms): 617 to 1,093 s each on 16 vCPUs (AMD EPYC, Intel Xeon)."]}